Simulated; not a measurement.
{"formula": "MgCdTe2", "space_group": "Pm", "property": "band gap", "method": {"name": "HSE06, without phonons or spin–orbit coupling, but for the values that name the coupling", "program": "dft", "known_error": "In our tests on 150 semiconductors to which it gave 1 to 4 eV, HSE06 missed the measured gap by 0.3 eV on average, and was up to about 1 eV too narrow in ionic ones."}, "notes": ["The change that spin–orbit coupling makes to the gap is from HSE06 made self-consistent with it.", "In our tests on 16 gaps under 4 eV, HSE06 with the coupling was 0.2 eV narrower than measured on average, and it can be 1 eV narrower in an ionic crystal."], "caution": "The crystal's structure or ground state is in some doubt; see the notes after the results.", "values": {"band_gap_eV": 2.11, "gap_type": "direct", "valence_top_at": "Γ", "conduction_bottom_at": "Γ", "least_direct_gap_eV": 2.11, "band_gap_with_spin_orbit_eV": 1.84, "least_direct_gap_with_spin_orbit_eV": 1.84}, "structure": {"cell": {"a": 7.862, "b": 4.66, "c": 7.87, "beta": 108.48}, "sites": [["Mg", "1a", 0, 0, 0], ["Mg", "1b", 0.2502, 0.5, 0.2663], ["Cd", "1a", 0.5095, 0, 0.5082], ["Cd", "1b", 0.5025, 0.5, 0.003], ["Te", "1a", 0.1188, 0, 0.3823], ["Te", "1a", 0.6288, 0, 0.8831], ["Te", "1b", 0.1217, 0.5, 0.8805], ["Te", "1b", 0.6395, 0.5, 0.3842]], "relaxed_in": "r²SCAN+rVV10", "starting_structure": "a calculated one from the Alexandria database"}, "ground_state": {"method": "r²SCAN+rVV10", "program": "dft", "energy_above_hull_meV_per_atom": 71, "band_gap_eV": 1.72, "band_gap_with_spin_orbit_eV": 1.49, "magnetic_order": "none"}, "notes_on_the_results": {"notes": ["The remaining notes are on the crystal's structure and ground state.", "Another structure of this formula, one from the Materials Project in space group R3m, lies 68 meV per atom below the crystal."]}, "run_times": {"this_property": ["HSE06 single point with band energies (8 atoms, 45 k-points, bands at 2 k-points): 21 s on 16 vCPUs (AMD EPYC).", "HSE06 single point (8 atoms, 18 k-points): 15 s on 16 vCPUs (Intel Xeon).", "HSE06+SOC single point (8 atoms, 18 k-points): 64 s on 16 vCPUs (AMD EPYC).", "Together these used 27 vCPU-minutes."]}}